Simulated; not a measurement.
{"formula": "CsSnCl3", "space_group": "Pm-3m", "property": "relaxed structure and ground state", "method": {"name": "vdW-DF-cx", "program": "VASP 6.6.1", "in_general": "The crystal is relaxed with density functional theory in VASP, a plane-wave PAW code, using vdW-DF-cx, a nonlocal van der Waals functional, with spin. DFT starts from a learned potential's guess (PET-MAD or PET-OMat) where that lies near the starting structure, and from the starting structure too where the guess goes far. A few collinear magnetic orders are tried wherever a moment survives, and the relaxation keeps the starting symmetry unless such an order lowers it. All this is at 0 K, for perfectly ordered crystals, without zero-point energy, spin–orbit coupling or a Hubbard U. VASP gives the energies, forces and stresses, and our own optimiser moves the atoms and the cell, with the stress corrected for the finite cutoff."}, "structure": {"cell": {"a": 5.534}, "sites": [["Cs", "1a", 0, 0, 0], ["Sn", "1b", 0.5, 0.5, 0.5], ["Cl", "3c", 0, 0.5, 0.5]], "relaxed_in": "vdW-DF-cx", "starting_structure": "a calculated one from the Materials Project", "before_relaxation": {"space_group": "Pm-3m", "cell": {"a": 5.565}, "sites": [["Cs", "1a", 0, 0, 0], ["Sn", "1b", 0.5, 0.5, 0.5], ["Cl", "3c", 0, 0.5, 0.5]]}}, "values": {"volume_Å3_per_atom": 33.9, "density_g_per_cm3": 3.51, "formation_energy_eV_per_atom": -1.599, "band_gap_eV": 0.73, "least_direct_gap_eV": 0.73, "magnetic_order": "none"}, "notes_on_the_results": {"notes": ["Relaxed CsSnCl₃: space group Pm-3m, 5 atoms in the primitive cell, 33.90 Å³ per atom, 3.51 g/cm³", "Neighbours: Cs has 12 Cl at 3.91 Å [CsCl₁₂ cuboctahedron]. Sn has 6 Cl at 2.77 Å [SnCl₆ octahedron]. Cl has 2 Sn at 2.77 Å (180° apart) and 4 Cs at 3.91 Å.", "Formation energy: −1.599 eV per atom, from bcc Cs (space group Im-3m), white Sn (space group I4_1/amd; vdW-DF-cx puts this form 56 meV per atom lower than grey Sn) and Cl₂ molecules.", "Magnetism: no moments survive from a start with parallel spins.", "Band gap (vdW-DF-cx): 0.73 eV, direct, at R."]}, "run_times": {"this_calculation": ["VASP, vdW-DF-cx single point (5 atoms, 32 k-points, spin-polarised, light settings): 31 s on 16 vCPUs (AMD EPYC).", "The learned potential PET-OMat, finite-difference Hessian to precondition DFT's relaxation, 2 runs (5 atoms): 6 to 7 s each on 4 vCPUs (AMD EPYC).", "VASP, vdW-DF-cx relaxation, 2 runs (5 atoms, 3 steps): 40 s (54 k-points) and 74 s (128 k-points) on 16 vCPUs (AMD EPYC).", "VASP, vdW-DF-cx single point with band energies (5 atoms, 128 k-points, bands at 50 k-points): 33 s on 16 vCPUs (Intel Xeon).", "Together these used 48 vCPU-minutes."]}}